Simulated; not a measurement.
{"series": "Ions by the loss of H from MH2(NCMe), in the gas", "what_changes": "the central atom, M", "about": "These values are gathered from the members' own records, and the series may have further members that aren't given here. A pair of members is compared in the methods that have both. The methods disagree on it if two put it in opposite orders, each by more than any stated margin, and it's otherwise too close to tell if one is within that margin. Signs are counted likewise. A percentage is null where the mean size is within the margin. Agreement between methods doesn't show that they're right.", "quantities": [{"quantity": "the threshold at 0 K of dissociative attachment, with the electron on what is lost, in eV", "methods_and_checks": ["A threshold is the least energy that an electron has to bring for the parts at rest, with no barrier or resonance calculated, and a negative one means that the step gives out energy. Single points in PySCF, in a triple-zeta basis with diffuse functions (quadruple zeta for CCSD(T)), on ωB97X-D3(BJ) structures, with a shared spin–orbit shift and, unless the value is vertical, zero-point energy. A member may never have been made. Each ion has the lowest form that any start reached. Other isomers weren't searched for, and may lie lower. Thresholds of attachment aren't checked against measurements."], "members": [{"member": "e⁻ + SiH2(NCMe) → SiH(NCMe) + H⁻", "note": "SiH2(NCMe) has 1 further Si–C contact at a bonding distance (1.78 Å).", "ωB97M-V": 2.79, "PBE0-D3(BJ)": 2.79, "r²SCAN-D4": 2.68, "B2GP-PLYP-D3(BJ)": 2.9, "CCSD(T)": 2.83}, {"member": "e⁻ + GeH2(NCMe) → GeH(NCMe) + H⁻", "ωB97M-V": 2.17, "PBE0-D3(BJ)": 2.2, "r²SCAN-D4": 2.11, "B2GP-PLYP-D3(BJ)": 2.35, "CCSD(T)": 2.23}, {"member": "e⁻ + SnH2(NCMe) → SnH(NCMe) + H⁻", "ωB97M-V": 1.96, "PBE0-D3(BJ)": 2.0, "r²SCAN-D4": 1.92, "B2GP-PLYP-D3(BJ)": 2.11, "CCSD(T)": 1.99}], "agreement": {"margin": 0.05, "all methods": {"on_each_member's_sign": {"agree": 3, "disagree": 0}, "on_each_pair's_order": {"agree": 3, "disagree": 0}}, "PBE0-D3(BJ) against ωB97M-V": {"on_each_member's_sign": {"agree": 3, "disagree": 0}, "on_each_pair's_order": {"agree": 3, "disagree": 0}, "mean_difference": 0.0233, "mean_absolute_difference_as_percent_of_the_mean_size": 1.0, "mean_absolute_difference_in_changes_between_members_as_percent_of_their_mean_size": 4.8}, "r²SCAN-D4 against ωB97M-V": {"on_each_member's_sign": {"agree": 3, "disagree": 0}, "on_each_pair's_order": {"agree": 3, "disagree": 0}, "mean_difference": -0.07, "mean_absolute_difference_as_percent_of_the_mean_size": 3.0, "mean_absolute_difference_in_changes_between_members_as_percent_of_their_mean_size": 8.4}, "B2GP-PLYP-D3(BJ) against ωB97M-V": {"on_each_member's_sign": {"agree": 3, "disagree": 0}, "on_each_pair's_order": {"agree": 3, "disagree": 0}, "mean_difference": 0.147, "mean_absolute_difference_as_percent_of_the_mean_size": 6.4, "mean_absolute_difference_in_changes_between_members_as_percent_of_their_mean_size": 8.4}, "CCSD(T) against ωB97M-V": {"on_each_member's_sign": {"agree": 3, "disagree": 0}, "on_each_pair's_order": {"agree": 3, "disagree": 0}, "mean_difference": 0.0433, "mean_absolute_difference_as_percent_of_the_mean_size": 1.9, "mean_absolute_difference_in_changes_between_members_as_percent_of_their_mean_size": 3.6}}}, {"quantity": "the threshold at 0 K of dissociative ionisation, in eV", "methods_and_checks": ["A threshold is the least energy that an electron has to bring for the parts at rest, with no barrier or resonance calculated, and a negative one means that the step gives out energy. Single points in PySCF, in a triple-zeta basis with diffuse functions (quadruple zeta for CCSD(T)), on ωB97X-D3(BJ) structures, with a shared spin–orbit shift and, unless the value is vertical, zero-point energy. A member may never have been made. Each ion has the lowest form that any start reached. Other isomers weren't searched for, and may lie lower. The check that follows covers only the members that are marked as within it. On 16 measured thresholds of dissociative ionisation (of halomethanes, three hydrides and three carbonyls), ωB97M-V is off by a mean of 0.25 eV (2.1%), which passes the limit of 3% that was set beforehand, as do its trends."], "members": [{"member": "e⁻ + SiH2(NCMe) → SiH(NCMe)⁺ + H + 2 e⁻", "note": "SiH2(NCMe) has 1 further Si–C contact at a bonding distance (1.78 Å).", "ωB97M-V": 9.59, "PBE0-D3(BJ)": 9.78, "r²SCAN-D4": 9.92, "B2GP-PLYP-D3(BJ)": 9.56, "CCSD(T)": 9.73}, {"member": "e⁻ + GeH2(NCMe) → GeH(NCMe)⁺ + H + 2 e⁻", "ωB97M-V": 8.94, "PBE0-D3(BJ)": 8.96, "r²SCAN-D4": 9.11, "B2GP-PLYP-D3(BJ)": 8.92, "CCSD(T)": 9.08}, {"member": "e⁻ + SnH2(NCMe) → SnH(NCMe)⁺ + H + 2 e⁻", "ωB97M-V": 8.53, "PBE0-D3(BJ)": 8.47, "r²SCAN-D4": 8.6, "B2GP-PLYP-D3(BJ)": 8.42, "CCSD(T)": 8.58}], "agreement": {"margin": 0.05, "all methods": {"on_each_member's_sign": {"agree": 3, "disagree": 0}, "on_each_pair's_order": {"agree": 3, "disagree": 0}}, "PBE0-D3(BJ) against ωB97M-V": {"on_each_member's_sign": {"agree": 3, "disagree": 0}, "on_each_pair's_order": {"agree": 3, "disagree": 0}, "mean_difference": 0.05, "mean_absolute_difference_as_percent_of_the_mean_size": 1.0, "mean_absolute_difference_in_changes_between_members_as_percent_of_their_mean_size": 23.6}, "r²SCAN-D4 against ωB97M-V": {"on_each_member's_sign": {"agree": 3, "disagree": 0}, "on_each_pair's_order": {"agree": 3, "disagree": 0}, "mean_difference": 0.19, "mean_absolute_difference_as_percent_of_the_mean_size": 2.1, "mean_absolute_difference_in_changes_between_members_as_percent_of_their_mean_size": 24.5}, "B2GP-PLYP-D3(BJ) against ωB97M-V": {"on_each_member's_sign": {"agree": 3, "disagree": 0}, "on_each_pair's_order": {"agree": 3, "disagree": 0}, "mean_difference": -0.0533, "mean_absolute_difference_as_percent_of_the_mean_size": 0.6, "mean_absolute_difference_in_changes_between_members_as_percent_of_their_mean_size": 8.5}, "CCSD(T) against ωB97M-V": {"on_each_member's_sign": {"agree": 3, "disagree": 0}, "on_each_pair's_order": {"agree": 3, "disagree": 0}, "mean_difference": 0.11, "mean_absolute_difference_as_percent_of_the_mean_size": 1.2, "mean_absolute_difference_in_changes_between_members_as_percent_of_their_mean_size": 8.5}}}, {"quantity": "the threshold at 0 K of dissociative attachment, with the electron on what remains, in eV", "methods_and_checks": ["A threshold is the least energy that an electron has to bring for the parts at rest, with no barrier or resonance calculated, and a negative one means that the step gives out energy. Single points in PySCF, in a triple-zeta basis with diffuse functions (quadruple zeta for CCSD(T)), on ωB97X-D3(BJ) structures, with a shared spin–orbit shift and, unless the value is vertical, zero-point energy. A member may never have been made. Each ion has the lowest form that any start reached. Other isomers weren't searched for, and may lie lower. Thresholds of attachment aren't checked against measurements."], "members": [{"member": "e⁻ + SiH2(NCMe) → SiH(NCMe)⁻ (rearranged) + H", "note": "SiH2(NCMe) has 1 further Si–C contact at a bonding distance (1.78 Å). SiH(NCMe)⁻ has 1 new Si–C contact at a bonding distance (1.86 Å). So this value isn't comparable with an intact ion's.", "ωB97M-V": 1.95, "PBE0-D3(BJ)": 1.9, "r²SCAN-D4": 1.95, "B2GP-PLYP-D3(BJ)": 1.96, "CCSD(T)": 1.94}, {"member": "e⁻ + GeH2(NCMe) → GeH(NCMe)⁻ (rearranged) + H", "note": "GeH(NCMe)⁻ has 1 new Ge–C contact at a bonding distance (1.97 Å). So this value isn't comparable with an intact ion's.", "ωB97M-V": 1.75, "PBE0-D3(BJ)": 1.55, "r²SCAN-D4": 1.54, "B2GP-PLYP-D3(BJ)": 1.68, "CCSD(T)": 1.64}, {"member": "e⁻ + SnH2(NCMe) → SnH(NCMe)⁻ (as loosely held pieces) + H", "note": "SnH(NCMe)⁻ has 1 stretched or broken Sn–N bond (6.44 Å). Without the long bond, its pieces are SnH (Hirshfeld charge -0.88) and C2H3N (Hirshfeld charge -0.12). So this value isn't comparable with an intact ion's. The methods disagree on the spin of SnH(NCMe)⁻: the singlet is lower in B2GP-PLYP-D3(BJ), by up to 0.02 eV. The relaxed SnH(NCMe)⁻ is taken as the triplet in every method.", "ωB97M-V": 1.65, "PBE0-D3(BJ)": 1.46, "r²SCAN-D4": 1.44, "B2GP-PLYP-D3(BJ)": 1.6, "CCSD(T)": 1.56}], "agreement": {"margin": 0.05, "all methods": {"on_each_member's_sign": {"agree": 3, "disagree": 0}, "on_each_pair's_order": {"agree": 3, "disagree": 0}}, "PBE0-D3(BJ) against ωB97M-V": {"on_each_member's_sign": {"agree": 3, "disagree": 0}, "on_each_pair's_order": {"agree": 3, "disagree": 0}, "mean_difference": -0.147, "mean_absolute_difference_as_percent_of_the_mean_size": 8.2, "mean_absolute_difference_in_changes_between_members_as_percent_of_their_mean_size": 50.0}, "r²SCAN-D4 against ωB97M-V": {"on_each_member's_sign": {"agree": 3, "disagree": 0}, "on_each_pair's_order": {"agree": 3, "disagree": 0}, "mean_difference": -0.14, "mean_absolute_difference_as_percent_of_the_mean_size": 7.9, "mean_absolute_difference_in_changes_between_members_as_percent_of_their_mean_size": 70.0}, "B2GP-PLYP-D3(BJ) against ωB97M-V": {"on_each_member's_sign": {"agree": 3, "disagree": 0}, "on_each_pair's_order": {"agree": 3, "disagree": 0}, "mean_difference": -0.0367, "mean_absolute_difference_as_percent_of_the_mean_size": 2.4, "mean_absolute_difference_in_changes_between_members_as_percent_of_their_mean_size": 26.7}, "CCSD(T) against ωB97M-V": {"on_each_member's_sign": {"agree": 3, "disagree": 0}, "on_each_pair's_order": {"agree": 3, "disagree": 0}, "mean_difference": -0.07, "mean_absolute_difference_as_percent_of_the_mean_size": 3.9, "mean_absolute_difference_in_changes_between_members_as_percent_of_their_mean_size": 33.3}}}]}